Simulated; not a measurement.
{"formula": "ScAl7N8", "space_group": "Cm", "property": "a dopant's or impurity's charge states, levels and formation energy", "of": {"defect": "Zn on Al's site", "site": ["Al", "2a", 0.5068, 0, 0.0055]}, "series": ["Guests on Al's site in ScAl7N8 (Cm)", "Zn on Al's site in different crystals"], "results": {"r²SCAN": {"method": {"name": "r²SCAN supercell at one k-point, searched from several starting structures in PBEsol, corrected for its size, and set against HSE06's band edges, with the energies of the states that are stable or nearly so from a larger supercell of 128 atoms", "program": "VASP 6.6.1 for the supercells and the alignment of the band edges, and our DFT code for the host's permittivities, gap in HSE06 and competing phases, with our own scripts for the search, the relaxations and the size correction", "known_error": "As it's run here, 23 levels of single acceptors were 0.20 eV from measured ones on average, or 48% of their mean depth, and mostly too deep. It gave no value for 1 more, which may be the harder ones. The tests of the method as it's run here weren't blind: the calculation, and our rules for which values count, were refined after results on those cases had been seen, though nothing was fitted to them. With earlier builds and no larger supercell, a blind test missed our pass mark on 15 acceptors, whose depths were 0.20 eV from measured ones on average (75% of the mean depth), and mostly too large. Localised holes have come out as much as 0.8 eV too deep, which for Zn in Ga₂O₃ was 108% of the measured depth. Formation energies were checked only for 8 interstitial 3d metals in Si, and were 0.43 eV (16%) from measured ones on average, and mostly too low.", "formation_energies": "They are VASP's, all lowered by 0.06 eV, which is our DFT code's difference from it on single points at a charge of −1, each with its own elements. That is because VASP's PAW files here are lighter."}, "values": {"host_band_gap_in_HSE06_eV": 5.35, "stable_charges": [0, -1], "further_charges_may_be_stable": true, "transition_levels": [{"charges": "0/-1", "rests_on": "the carrier's orbital in the distorted cell without it, which avoids self-interaction", "above_valence_band_eV": 1.32, "below_conduction_band_eV": 4.03, "kind": "hole localised at the defect"}], "formation_energy_with_fermi_level_at_valence_band_top_eV": {"+1": 2.49, "0": 2.29, "-1": 3.61, "-2": 9.52}, "formation_energy_with_fermi_level_in_mid_gap_eV": 0.94, "growth_for_these_energies": {"favours_the_defect": "most", "chemical_potentials_from_elements_at_0_K_eV": {"Zn": 0.0, "Al": -2.23}, "in_equilibrium_with": ["the phases into which the crystal would decompose, in its place", "N₂ gas at 1000 K and 1 bar", "elemental Zn", "solid AlN from the Materials Project"]}, "unpaired_electrons": {"0": 1, "-1": 0}, "capture_of_a_carrier": {"charge_before": 0, "captures": "electron", "zero_phonon_line_eV": 4.03, "relaxation_energy_eV": 0.56, "mean_phonon_energy_meV": 75, "huang_rhys_factor": 7.4, "classical_barrier_to_nonradiative_capture_eV": 5.37, "emission_peak_if_radiative_eV": 3.47, "emission_width_at_300_K_eV": 0.51}}, "bader_charges": {"method": "Bader's partition of r²SCAN's density in our DFT code, on VASP's structures and spins, in units of e. They are usually much smaller than formal charges.", "by_the_cell's_charge": {"−1": {"guest": 1.08, "atom_that_it_replaces": 2.5, "nearest_neighbours": [{"element": "N", "count": 4, "mean_charge": -2.24, "in_the_perfect_crystal": -2.42}]}}}, "second_code": {"method": "Our DFT code repeated the stable states in r²SCAN as single points on VASP's structures and spins, with its own PAW files and its own energies of the elements. It then searched each for a lower electronic state, with the spin free and the atoms held. The structures, the band edges, any change in a larger supercell and any hydrogen-like estimate are taken from the first calculation, so those aren't checked. For a localised carrier only the closed shell at its structure was repeated, since its energy is taken from that.", "levels_above_valence_band": {"(0/−1)": {"VASP_eV": 1.32, "dft_eV": 1.3, "difference_as_percent_of_the_gap": -0.4}}, "formation_energy_from_the_elements_in_mid_gap": {"VASP_eV": 3.22, "dft_eV": 3.16, "difference_as_percent": -1.9}, "search_by_charge": {"−1": "It found no state more than 0.05 eV lower."}}}, "HSE06": {"method": {"name": "HSE06 supercell at one k-point, with the atoms relaxed from where r²SCAN left them after a search in PBEsol, and from its own state with a further hole, and corrected for its size, with r²SCAN's changes of energy in a larger supercell of 128 atoms", "program": "Our DFT code, after the semilocal runs in VASP 6.6.1, with our own scripts for the search, the relaxations and the size correction", "known_error": "As it's run here, 22 levels of single acceptors were 0.12 eV from measured ones on average, or 29% of their mean depth. It gave no value for 2 more, which may be the harder ones. The tests of the method as it's run here weren't blind: the calculation, and our rules for which values count, were refined after results on those cases had been seen, though nothing was fitted to them. It usually binds a localised hole less deeply than the study in r²SCAN does."}, "values": {"host_band_gap_eV": 5.35, "stable_charges": [0, -1], "further_charges_may_be_stable": true, "transition_levels": [{"charges": "0/-1", "above_valence_band_eV": 1.01, "below_conduction_band_eV": 4.33}], "capture_of_a_carrier": {"charge_before": 0, "captures": "electron", "zero_phonon_line_eV": 4.33, "relaxation_energy_eV": 0.62, "mean_phonon_energy_meV": 73, "huang_rhys_factor": 8.5, "classical_barrier_to_nonradiative_capture_eV": 5.6, "emission_peak_if_radiative_eV": 3.72, "emission_width_at_300_K_eV": 0.53}}}, "DD-RSH-CAM": {"method": {"name": "DD-RSH-CAM supercell at one k-point, with the atoms relaxed from where r²SCAN left them after a search in PBEsol, and from its own state with a further hole, and corrected for its size, with r²SCAN's changes of energy in a larger supercell of 128 atoms", "program": "Our DFT code, after the semilocal runs in VASP 6.6.1, with our own scripts for the search, the relaxations and the size correction", "known_error": "As it's run here, 20 levels of single acceptors were 0.53 eV from measured ones on average, or 122% of their mean depth, and mostly too deep. We count that as a miss. It gave no value for 4 more, which may be the harder ones. The tests of the method as it's run here weren't blind: the calculation, and our rules for which values count, were refined after results on those cases had been seen, though nothing was fitted to them. Localised holes have come out over 1 eV too deep, which for Li in MgO is over 150% of the measured depth."}, "values": {"host_band_gap_eV": 6.0, "stable_charges": [0, -1], "further_charges_may_be_stable": true, "transition_levels": [{"charges": "0/-1", "above_valence_band_eV": 1.48, "below_conduction_band_eV": 4.53}], "capture_of_a_carrier": {"charge_before": 0, "captures": "electron", "zero_phonon_line_eV": 4.53, "relaxation_energy_eV": 0.7, "mean_phonon_energy_meV": 73, "huang_rhys_factor": 9.6, "classical_barrier_to_nonradiative_capture_eV": 5.23, "emission_peak_if_radiative_eV": 3.83, "emission_width_at_300_K_eV": 0.56}}}}, "agreement": "The functionals r²SCAN, HSE06 and DD-RSH-CAM agree that this defect can turn negative (an acceptor level), and that it is stable at a charge of 0 and −1. A level counts here however deep it is, and needn't dope the crystal. Further charges may be stable in each. The one level that can be compared is (0/−1): r²SCAN, HSE06 and DD-RSH-CAM put it 25%, 19% and 25% of the way up their gaps, and differ by 6% of the gap. These results aren't independent: the hybrids start from r²SCAN's structures and spins, from each other's, or from their own with a further hole, and try no other charge, and r²SCAN takes HSE06's band edges. At a charge of +1 their spins differ, with a net moment of 0 μB in r²SCAN, 0 μB in HSE06 and 2 μB in DD-RSH-CAM.", "formation_energy_from_the_elements_in_mid_gap": {"about": "The guest comes from its element at 0 K, and any atom that it replaces returns to its own, so no compound limits their chemical potentials. The Fermi level is in the middle of HSE06's gap, and each method has its own lowest charge there. The elements have r²SCAN's structures and magnetic orders in each method, but for weak moments and moves worth under 0.05 eV, and any change that r²SCAN found in a larger supercell is added in each, unless the notes on HSE06 say otherwise. Unless it's noted otherwise, the r²SCAN and rev-vdW-DF2 values are VASP's, shifted by our DFT code's difference from it on single points in r²SCAN. The HSE06 value comes from the same code and supercells as its levels, with no dispersion forces. The rev-vdW-DF2 value comes from single points in VASP on r²SCAN's structures and spins, at each charge within 0.5 eV of the lowest in r²SCAN. HSE06's and rev-vdW-DF2's formation energies haven't been checked against measurements.", "r²SCAN": {"program": "VASP, shifted towards our DFT code", "charge": -1, "energy_eV": 3.16}, "HSE06": {"program": "our DFT code", "charge": -1, "energy_eV": 3.1, "by_charge_with_fermi_level_at_valence_band_top_eV": {"0": 4.76, "−1": 5.77}}, "rev-vdW-DF2": {"program": "VASP, shifted towards our DFT code", "charge": -1, "energy_eV": 3.08}, "agreement": {"on_the_sign": "they agree", "spread_eV": 0.08, "spread_as_percent_of_the_mean_size": 3}}, "explaining_quantities": {"about": "These are for the first supercell, and the charges that came out stable, except those whose energy is only an estimate. Each functional relaxes from the last one's structure, and stops once it's predicted to gain under 8 meV more (16 in r²SCAN, after its first step), so distances may be a few hundredths of an Å off its own minimum, or still the last one's. One k-point can split bonds that should be equal, by as much as 6% for a soft centre in a narrow gap, and so a splitting of that size doesn't show a real distortion. A guest's move off its site may be false too. Orbitals are Kohn–Sham ones at the supercell's one k-point, which misses the band edges, and count from that functional's own valence-band top with no correction for the cell's charge, so they aren't transition levels. The nearest atoms needn't all be bonded.", "host_band_edges_on_r²SCAN's_structure_with_the_mean_potentials_aligned": {"r²SCAN": {"valence_band_top_eV": 0.0, "conduction_band_bottom_eV": 4.67}, "HSE06": {"valence_band_top_eV": -0.62, "conduction_band_bottom_eV": 4.72}}, "host_static_permittivity_in_r²SCAN_principal_values": [8.4, 8.5, 10.1], "r²SCAN": {"moments_and_shares": "within VASP's atomic spheres", "nearest_atoms_of_the_replaced_atom_Å": {"N": [1.87, 1.87, 1.93, 1.95]}, "by_charge": {"0": {"nearest_atoms_Å": {"N": [1.99, 1.99, 2.02, 2.08]}, "guest_off_its_site_Å": 0.12, "largest_move_of_a_host_atom_Å": 0.2, "percent_of_the_trapped_carrier_on_the_guest": 11}, "-1": {"no_atom_moved_in_this_functional": true, "nearest_atoms_Å": {"N": [2.0, 2.0, 2.05, 2.12]}, "guest_off_its_site_Å": 0.04, "largest_move_of_a_host_atom_Å": 0.19, "the_cell's_moment_μB": 0, "highest_filled_orbital": {"eV": 0.4, "percent_on_the_guest": 13}, "lowest_empty_orbital": {"eV": 5.32, "percent_on_the_guest": 1}}}}, "HSE06": {"moments_and_shares": "Hirshfeld's and Voronoi's, in our DFT code", "nearest_atoms_of_the_replaced_atom_Å": {"N": [1.88, 1.88, 1.93, 1.96]}, "by_charge": {"0": {"nearest_atoms_Å": {"N": [2.01, 2.01, 2.01, 2.07]}, "guest_off_its_site_Å": 0.14, "largest_move_of_a_host_atom_Å": 0.21, "the_cell's_moment_μB": 1, "moment_on_the_guest_μB": 0.05, "highest_filled_orbital": {"eV": 0.14, "percent_on_the_guest": 4}, "lowest_empty_orbital": {"eV": 1.37, "percent_on_the_guest": 6}}, "-1": {"nearest_atoms_Å": {"N": [2.01, 2.01, 2.06, 2.13]}, "guest_off_its_site_Å": 0.04, "largest_move_of_a_host_atom_Å": 0.2, "the_cell's_moment_μB": 0, "highest_filled_orbital": {"eV": 0.27, "percent_on_the_guest": 7}, "lowest_empty_orbital": {"eV": 6.17, "percent_on_the_guest": 1}}}}, "DD-RSH-CAM": {"moments_and_shares": "Hirshfeld's and Voronoi's, in our DFT code", "nearest_atoms_of_the_replaced_atom_Å": {"N": [1.87, 1.87, 1.94, 1.96]}, "by_charge": {"+1": {"is_settled": false, "nearest_atoms_Å": {"N": [2.01, 2.02, 2.08, 2.08]}, "guest_off_its_site_Å": 0.16, "largest_move_of_a_host_atom_Å": 0.23, "the_cell's_moment_μB": 2, "moment_on_the_guest_μB": 0.03, "highest_filled_orbital": {"eV": 0.12, "percent_on_the_guest": 4}, "lowest_empty_orbital": {"eV": 2.22, "percent_on_the_guest": 0}}, "0": {"nearest_atoms_Å": {"N": [2.02, 2.03, 2.03, 2.08]}, "guest_off_its_site_Å": 0.15, "largest_move_of_a_host_atom_Å": 0.22, "the_cell's_moment_μB": 1, "moment_on_the_guest_μB": 0.03, "highest_filled_orbital": {"eV": 0.19, "percent_on_the_guest": 4}, "lowest_empty_orbital": {"eV": 2.4, "percent_on_the_guest": 5}}, "-1": {"nearest_atoms_Å": {"N": [2.02, 2.02, 2.08, 2.14]}, "guest_off_its_site_Å": 0.03, "largest_move_of_a_host_atom_Å": 0.21, "the_cell's_moment_μB": 0, "highest_filled_orbital": {"eV": 0.24, "percent_on_the_guest": 4}, "lowest_empty_orbital": {"eV": 7.01, "percent_on_the_guest": 3}}}}}, "structure": {"host": {"relaxed_in": "r²SCAN", "relaxed_by": "our DFT code", "cell": {"a": 10.037, "b": 6.322, "c": 7.426, "beta": 132.42}, "sites": [["Sc", "2a", 0, 0, 0], ["Al", "2a", 0.0914, 0, 0.6677], ["Al", "2a", 0.5068, 0, 0.0055], ["Al", "2a", 0.5827, 0, 0.6645], ["Al", "4b", 0.2545, 0.253, 0.5017], ["Al", "4b", 0.3413, 0.2476, 0.1728], ["N", "2a", 0.2063, 0, 1.0004], ["N", "2a", 0.2828, 0, 0.6684], ["N", "2a", 0.7005, 0, 0.0034], ["N", "2a", 0.7621, 0, 0.6476], ["N", "4b", 0.0329, 0.2643, 0.1804], ["N", "4b", 0.4455, 0.2523, 0.5034]], "starting_structure": "an ordered model of a disordered alloy, made by putting other elements into a structure from the Materials Project or the Crystallography Open Database and relaxing it with the learned potential PET-OMat"}, "defect_in_r²SCAN": {"supercell_vectors_Å": [[-5.012, 6.322, 5.48], [5.012, 6.322, -5.48], [-5.026, 6.322, -5.484]], "the_16_nearest_atoms_from_the_guest_by_charge_Å": {"0": [["N", -0.77, -1.45, 1.13], ["N", -0.77, 1.45, 1.13], ["N", -0.68, 0.0, -1.9], ["N", 2.07, 0.0, 0.07], ["Al", 2.42, 0.0, -1.8], ["Sc", -0.14, -3.09, 0.07], ["Sc", -0.14, 3.1, 0.07], ["Al", 2.47, -1.6, 1.01], ["Al", 2.47, 1.6, 1.01], ["Al", -2.57, 0.0, -1.78], ["N", -3.13, 0.0, 0.04], ["Al", -0.09, -1.6, -2.7], ["Al", -0.09, 1.6, -2.7], ["Al", -2.66, -1.54, 1.02], ["Al", -2.66, 1.54, 1.01], ["Al", -0.08, -1.55, 2.86]], "-1": [["N", -0.7, -1.55, 1.05], ["N", -0.7, 1.56, 1.05], ["N", -0.63, 0.0, -1.95], ["N", 2.12, 0.0, 0.01], ["N", -3.07, 0.0, -0.01], ["Al", 2.45, 0.0, -1.85], ["Al", -2.51, 0.0, -1.83], ["Al", 2.51, -1.59, 0.95], ["Al", 2.51, 1.6, 0.95], ["Sc", -0.07, -3.12, 0.0], ["Sc", -0.07, 3.13, 0.0], ["Al", -2.55, -1.56, 0.94], ["Al", -2.55, 1.56, 0.94], ["Al", -0.04, -1.56, 2.75], ["Al", -0.04, 1.57, 2.75], ["Al", -0.05, -1.59, -2.75]]}}}, "notes": {"on all the methods": ["Charges from +1 to −3 were calculated, in a supercell of 64 atoms whose images lie 9.8 Å apart. There, at one mean-value k-point, away from Γ, VASP relaxed 124 defect structures with PBEsol, and then, with r²SCAN, the best at each charge that the defect held. A relaxation stops, often at its first step in the second functional, once it is predicted to gain under 4 meV more in the first or 8 meV in the second (16 after its first step), and that gain is counted. One that runs out of steps may have up to 50 meV left. The size correction (after Kumagai and Oba) uses a static permittivity of 8.4 to 10.1 by axis. Of the structures in PBEsol, 20 began from random distortions on the reported site, at charges of +1, 0 and −1, and eight of these came to no usable end. Where PBEsol left other forms near the best there, the lowest few were relaxed in r²SCAN too. Last, four in PBEsol began from the best structure of a nearby charge. That stage found no clearly lower state that is counted. Each of three sites of Al had its own search through the charges. The numbers here are for the site Al2, on which the defect costs least in r²SCAN, to within 0.05 eV, at a charge of 0. Of the five sites that Al has, only three were calculated.", "The levels on the other sites are only for information, and are from r²SCAN's energies in the first supercell, counted from HSE06's valence-band top. On Al1 it costs 0.09 eV more in mid-gap, and has (0/−1) at 1.33 eV. On Al4 it costs 0.26 eV more in mid-gap, and has (+3/+2) at 0.10 eV; (+2/0) unsettled at 0.14 eV; (0/−1) at 1.32 eV.", "Only the nearest neighbours are listed, so longer bonds may be left out.", "An element's sites are numbered in the order in which the structure lists them.", "Every value leaves out spin–orbit coupling, which in r²SCAN hardly changes the host's gap.", "The host was relaxed with its symmetry kept. On a coarser k-mesh that both codes took, VASP's gap with the supercell's PAW files differs from our DFT code's in HSE06 by −0.011 eV (−0.2%), and in DD-RSH-CAM by −0.051 eV (−0.8%). The conduction-band bottom is set by our DFT code's gap, so depths below it from VASP's cells would change by as much against VASP's own.", "DD-RSH-CAM's share of exact exchange comes from the electronic permittivity in r²SCAN, and wasn't made self-consistent. Fitted to the screening in the random-phase approximation on r²SCAN's bands, its inverse range is 1.42 Å⁻¹.", "The search can still miss a lower structure. In 91 settled defects of a random sample, twelve further random starting structures at each charge that they held lowered the least energy at some Fermi level by over 0.1 eV in 11, in r²SCAN's first supercell. The median of those falls was 0.4 eV (17% of the gap), and the largest 1.9 eV. Counting unstable charges too, 27 of 424 states fell by over 0.1 eV. This record's values include no such further random structures.", "To scale any error here, 0.1 eV is 1.9% of this crystal's gap in HSE06. The tests and other runs of ours that the methods' notes cite mostly used earlier builds of the programs."], "on r²SCAN": ["Aligned by the mean electrostatic potential, HSE06's valence-band top lies 0.62 eV below r²SCAN's, and its conduction-band bottom 0.05 eV above r²SCAN's, whose gap is 4.67 eV with the supercell's settings. Unless it is said below, a deep level stays put while those edges move, so its depth changes by that edge's shift.", "With r²SCAN, VASP also relaxed the states that are stable or nearly so in a larger supercell, of 128 atoms whose images lie 11.9 Å apart, and corrected them likewise. That changed their energies by +0.04 eV at +1, +0.06 eV at 0, +0.02 eV at 0 with the hole trapped and +0.06 eV at −1. The results include those changes, while the structures and the relaxation that follows a capture are the first cell's. Any other charge takes the change of the nearest one that was repeated without a trapped carrier. Counting from the valence-band top, the first cell alone gave (0/−1) at 1.28 eV.", "At the level (0/−1) the hole is localised on a pair of N that were 3.11 Å apart. Its energy is taken from the orbital that it empties, in the distorted cell with that orbital filled, since r²SCAN would spread it out, and moves with the valence-band top from r²SCAN to HSE06. It isn't known whether the defect can turn positive, since no starting structure put a second hole into the first one's distortion.", "At a charge of −1, it has 4 N at 2.00 to 2.12 Å, where Al had 4 N at 1.87 to 1.95 Å. At a charge of 0 the defect has the localised hole. It is shared by two N, which close from 3.11 to 2.90 Å and hold 30% of its orbital each.", "At a charge of +1 it or the atoms near it can rearrange, but the best such structure that was found misses being stable by 0.21 eV where it comes nearest: it has 4 N at 1.95 to 2.03 Å, where Al had 4 N at 1.87 to 1.95 Å, and lies 0.5 Å off the site, and two N have formed a bond of 1.69 Å.", "These energies put the crystal 84 meV per atom above its competing phases of other formulas, so it is taken as level with them, which narrows the chemical potentials' range or fixes them.", "At a charge of 0 the defect can capture an electron from the conduction-band bottom, which frees 4.03 eV. The atoms then move, by 1.2 amu^½ Å in mass-weighted distance, and give 0.56 eV to phonons, so the emission peaks at 3.47 eV. Of that relaxation, 0.21 eV is the correction for the cell's size, mostly for the ions' polarisation beyond it. The motion and its forces are only those within the cell. By the forces that set off that motion, the phonons' mean energy is 75 meV, and so the Huang–Rhys factor is 7.4. That makes the band 0.48 eV wide at half its height in the cold, and 0.51 eV at 300 K. The two states' parabolas cross 5.4 eV up, which is the classical barrier to capture without light. Any error in HSE06's gap passes into these energies. Stiff modes rule the phonons' mean energy, so the Huang–Rhys factor is a lower bound. In our tests of an earlier version of this method in GaN, emission peaks were 0.15 to 0.9 eV too low, or 4 to 26% of its gap.", "By this method a hole also traps itself in the perfect crystal, by 0.40 eV, so no more than the rest of its depth binds it to the defect.", "With the Fermi level at the valence-band top, the formation energy is 15.81 eV at a charge of −3. By these runs that charge is never stable, and in a larger cell the defect may not keep it.", "N₂ is taken as no richer than at 1000 K and 1 bar, and all else is at 0 K. With the Fermi level less than 1.74 eV below the conduction-band bottom its energy is below zero, so it would form until it had pushed the Fermi level back. No growth is in equilibrium with so unstable a crystal. ", "HSE06 often makes so wide a gap too narrow, by a few tenths of an eV or, in the widest, by over 2 eV, so levels may lie further from one edge or both than is given, and one just inside the true gap may be missed. The edges' error also passes into the formation energies of charged states, and of those with a shallow or localised carrier.", "The chemical potentials rest on energies at 0 K in r²SCAN, by our DFT code, of the elements, the host and any competing phases, each relaxed within its symmetry and searched for lower magnetic states in small cells. Those phases were picked from lists of known and predicted crystals by earlier calculations and learned potentials' estimates, so one may have been missed. Unmeasured cells that seem to be only the host with a little of the guest weren't counted."], "on HSE06": ["Our DFT code then relaxed the perfect cell and seven of the defect's structures in HSE06, on the same lattice. The perfect cell's atoms moved by up to 0.01 Å, which gained 0.01 eV, and the defect's structures were given the same moves beforehand. The valence-band top and the gap of 5.35 eV are HSE06's by our DFT code for the crystal's own cell, whose atoms were relaxed likewise, but on a k-mesh and with its symmetry kept. That hardly changed the gap.", "At each structure's end our DFT code searched for a lower electronic state, with the net spin free. The atoms were held in that search, so it can miss a state that is lower only once they have moved. For the states that count it found none more than 0.03 eV lower.", "At a charge of +1 the defect was also relaxed from this hybrid's state at a charge of 0, with a further hole put on another N nearby, which gave no clearly lower state with that hole trapped.", "With r²SCAN, VASP also relaxed the states that are stable or nearly so in a larger supercell, of 128 atoms whose images lie 11.9 Å apart, and corrected them likewise. That changed their energies by +0.04 eV at +1, +0.02 eV at 0 and +0.06 eV at −1. HSE06 wasn't run in that cell, and its energies at those charges are given the same changes. Any other charge takes the change of the nearest one that was repeated without a trapped carrier. Where its own hole is spread and not trapped, that state takes the change of the one without it.", "As the Fermi level rises through the gap, the defect's charge goes from 0 to −1. (0/−1) lies 1.01 eV above the valence-band top and 4.33 eV below the conduction-band bottom. No positive state was found to be stable in the gap.", "Counting from the valence-band top, the study from r²SCAN's energies, in the same gap, has (0/−1) at 1.32 eV. That study's energy at a charge of 0 isn't plain r²SCAN's, whose self-interaction tends to spread a carrier. The trapped hole's energy is taken from its orbital, as calculated in the same structure without that carrier.", "At a charge of −1, it has 4 N at 2.01 to 2.13 Å, where Al had 4 N at 1.88 to 1.95 Å. At a charge of 0, with one unpaired electron and 71% of the atoms' spin on two N, it has 4 N at 2.01 to 2.07 Å, where Al had 4 N at 1.88 to 1.95 Å.", "At a charge of +1 it can rearrange, but the best such structure that was found misses being stable by 0.09 eV where it comes nearest: it has 4 N at 1.95 to 2.03 Å, where Al had 4 N at 1.88 to 1.95 Å, and lies 0.5 Å off the site.", "The defect's own relaxation in HSE06 gained 0.01 eV at +1, 0.01 eV at 0, 0.01 eV at −1, 0.01 eV at −2 and 0.01 eV at −3. With self-interaction taken out, the study in r²SCAN traps a hole 1.32 eV from the valence-band top, at a charge of 0. Methods can differ by half an eV or more on such a carrier, even on one structure.", "At a charge of 0 the defect can capture an electron from the conduction-band bottom, which frees 4.33 eV. The atoms then move, by 1.4 amu^½ Å in mass-weighted distance, and give 0.62 eV to phonons, so the emission peaks at 3.72 eV. Of that relaxation, 0.21 eV is the correction for the cell's size, mostly for the ions' polarisation beyond it. The motion and its forces are only those within the cell. By the forces that set off that motion, the phonons' mean energy is 73 meV, and so the Huang–Rhys factor is 8.5. That makes the band 0.50 eV wide at half its height in the cold, and 0.53 eV at 300 K. The two states' parabolas cross 5.6 eV up, which is the classical barrier to capture without light. Any error in HSE06's gap passes into these energies. Stiff modes rule the phonons' mean energy, so the Huang–Rhys factor is a lower bound. This hybrid's light, as it's calculated here, wasn't checked against measurement.", "HSE06 often makes so wide a gap too narrow, by a few tenths of an eV or, in the widest, by over 2 eV, so levels may lie further from one edge or both than is given, and one just inside the true gap may be missed.", "The search can miss holes that are trapped on separate anions, and the hybrid was given a further start for them only where its notes say so, on one choice of atoms. So a state with several holes may lie lower than any here, by some tenths of an eV or more, which would move or add levels on the valence band's side."], "on DD-RSH-CAM": ["Our DFT code then relaxed the perfect cell and seven of the defect's structures in DD-RSH-CAM, on the same lattice. The perfect cell's atoms moved by up to 0.01 Å, which gained 0.01 eV, and the defect's structures were given the same moves beforehand. The valence-band top and the gap of 6.00 eV are DD-RSH-CAM's by our DFT code for the crystal's own cell, whose atoms were relaxed likewise, but on a k-mesh and with its symmetry kept. That hardly changed the gap. DD-RSH-CAM's share of exact exchange falls from 100% at short range to 22% at long range, which is the inverse of the crystal's electronic permittivity, and is half way between at 0.3 Å.", "A charge of +1 isn't counted, since its last carriers may belong to the host, and stay near the defect only in so small a cell. But it may be a real state of the defect.", "At each structure's end our DFT code searched for a lower electronic state, with the net spin free. The atoms were held in that search, so it can miss a state that is lower only once they have moved. For the states that count it found none more than 0.03 eV lower.", "At a charge of +1 the defect was also relaxed from this hybrid's state at a charge of 0, with a further hole put on another N nearby, which gave the state that counts, whose gain on relaxing is from there. It takes the larger supercell's change at 0, whatever is said of its own charge.", "With r²SCAN, VASP also relaxed the states that are stable or nearly so in a larger supercell, of 128 atoms whose images lie 11.9 Å apart, and corrected them likewise. That changed their energies by +0.04 eV at +1, +0.02 eV at 0 and +0.06 eV at −1. DD-RSH-CAM wasn't run in that cell, and its energies at those charges are given the same changes. Any other charge takes the change of the nearest one that was repeated without a trapped carrier. Where its own hole is spread and not trapped, that state takes the change of the one without it.", "As the Fermi level rises through the gap, the defect's charge seems to go from +1 to 0, then −1. (+1/0) isn't settled, and came out 0.65 eV above the valence-band top and 5.35 eV below the conduction-band bottom. (0/−1) lies 1.48 eV above the valence-band top and 4.53 eV below the conduction-band bottom.", "Counting from the valence-band top, the study from r²SCAN's energies, in HSE06's gap of 5.3 eV, has (0/−1) at 1.32 eV. That puts (0/−1) 4.03 eV below HSE06's conduction-band bottom. That study's energy at a charge of 0 isn't plain r²SCAN's, whose self-interaction tends to spread a carrier. The trapped hole's energy is taken from its orbital, as calculated in the same structure without that carrier.", "At a charge of −1, it has 4 N at 2.02 to 2.14 Å, where Al had 4 N at 1.87 to 1.96 Å. At a charge of 0, with one unpaired electron and 76% of the atoms' spin on two N, it has 4 N at 2.02 to 2.08 Å, where Al had 4 N at 1.87 to 1.96 Å. At a charge of +1, with two unpaired electrons and 63% of the atoms' spin on two N, it has 4 N at 2.01 to 2.08 Å, where Al had 4 N at 1.87 to 1.96 Å.", "The defect's own relaxation in DD-RSH-CAM gained 0.82 eV at +1, 0.02 eV at 0, 0.02 eV at −1, 0.01 eV at −2 and 0.02 eV at −3. With self-interaction taken out, the study in r²SCAN traps a hole 1.32 eV from the valence-band top, at a charge of 0. Methods can differ by half an eV or more on such a carrier, even on one structure.", "At a charge of 0 the defect can capture an electron from the conduction-band bottom, which frees 4.53 eV. The atoms then move, by 1.6 amu^½ Å in mass-weighted distance, and give 0.70 eV to phonons, so the emission peaks at 3.83 eV. Of that relaxation, 0.22 eV is the correction for the cell's size, mostly for the ions' polarisation beyond it. The motion and its forces are only those within the cell. By the forces that set off that motion, the phonons' mean energy is 73 meV, and so the Huang–Rhys factor is 9.6. That makes the band 0.53 eV wide at half its height in the cold, and 0.56 eV at 300 K. The two states' parabolas cross 5.2 eV up, which is the classical barrier to capture without light. Any error in DD-RSH-CAM's gap passes into these energies. Stiff modes rule the phonons' mean energy, so the Huang–Rhys factor is a lower bound. This hybrid's light, as it's calculated here, wasn't checked against measurement.", "The search can miss holes that are trapped on separate anions, and the hybrid was given a further start for them only where its notes say so, on one choice of atoms. So a state with several holes may lie lower than any here, by some tenths of an eV or more, which would move or add levels on the valence band's side.", "A further hole began with its spin parallel to the others. "]}, "run_times": ["HSE06 single point, with a search for lower states, in our DFT code, 2 runs (64 atoms): 113 to 114 s each on 8 vCPUs (AMD EPYC, Intel Xeon).", "HSE06 relaxation, with a search for lower states, in our DFT code, 8 runs (64 atoms): 65 to 938 s each on 8 vCPUs (AMD EPYC, Intel Xeon).", "HSE06 band edges of the host in our DFT code (16 atoms): 15 s on 16 vCPUs (AMD EPYC).", "HSE06 relaxation of the host's own cell in our DFT code (16 atoms): 73 s on 8 vCPUs (Intel Xeon).", "HSE06 band edges of the host in our DFT code (16 atoms): 43 s on 8 vCPUs (AMD EPYC).", "DD-RSH-CAM single point, with a search for lower states, in our DFT code, 2 runs (64 atoms): 134 to 198 s each on 8 vCPUs (AMD EPYC, Intel Xeon).", "DD-RSH-CAM relaxation, with a search for lower states, in our DFT code, 8 runs (64 atoms): 95 to 773 s each on 8 vCPUs (AMD EPYC, Intel Xeon).", "DD-RSH-CAM band edges of the host in our DFT code (16 atoms): 23 s on 16 vCPUs (AMD EPYC).", "DD-RSH-CAM relaxation of the host's own cell in our DFT code (16 atoms): 127 s on 8 vCPUs (Intel Xeon).", "DD-RSH-CAM band edges of the host in our DFT code (16 atoms): 192 s on 8 vCPUs (Intel Xeon).", "HSE06 single point of a reference in our DFT code, 2 runs (1 to 2 atoms): 12 to 49 s each on 8 vCPUs (AMD EPYC).", "r²SCAN single point, with a search for lower states, in our DFT code, 3 runs (64 atoms): 20 to 42 s each on 8 vCPUs (AMD EPYC, Intel Xeon).", "r²SCAN single point of a reference in our DFT code, 2 runs (1 to 2 atoms): 3 to 8 s each on 8 vCPUs (AMD EPYC)."]}